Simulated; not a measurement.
{"property": "hyperfine couplings of a paramagnetic defect, as ESR and ENDOR would see them", "host": "monoclinic ZrO₂", "formula": "ZrO2", "defect": "La on a site of Zr next to La on a site of Zr", "symbol": "La_Zr–La_Zr", "charge": -1, "spin_S": "1/2", "method": "Every coupling is calculated by DFT, and not measured, in the plane-wave PAW program VASP 6.6.1 (a patched build), with the tensors as in Szász, Hornos, Marsman and Gali (Phys. Rev. B 88, 075202). Each is under its method's name: the screened hybrid HSE06; DD-PBE0, an unscreened hybrid with a share of 1/ε∞ = 0.206 of exact exchange (with ε∞ from r²SCAN in our DFT code); the meta-GGA r²SCAN; or the GGA PBEsol. With less exact exchange a trapped carrier tends to spread further. The cell has 144 sites, on r²SCAN's lattice from our DFT code, with the Γ point alone, a cutoff of 400 eV and the PAW files La_GW, O and Zr_sv_GW. The starting structure and the spin came from an earlier search over sites, shapes and spins, in r²SCAN and HSE06 in our DFT code. HSE06 relaxed it at that spin, aiming at forces under 0.05 eV/Å. Each method was then made self-consistent at that one structure and spin, from HSE06's orbitals. The contact term includes VASP's perturbative term for the core's polarisation at O, which VASP finds with a GGA's potential in every method. It leaves out the frozen core's polarisation at La and Zr. No quadrupole coupling is given for La, as the field gradient there depends too much on the PAW file or on spin–orbit coupling. The calculation is scalar-relativistic, with no spin–orbit coupling, and so has no g shift and no orbital term. It has no vibrations either. Nuclear spins, moments and abundances are from EasySpin's table, after Stone (IAEA INDC(NDS)-0658 and 0650).", "lab_check": "For nuclei other than transition-metal guests' own, the method passed its check against 73 measured couplings of 45 centres: HSE06's median error in a coupling's size was 7%, with 65 within 30%. DD-PBE0's was 7%, r²SCAN's 10% and PBEsol's 19%. HSE06's median error in 16 measured quadrupole couplings' sizes was 8%, and 58 of 71 centres had the point group of their source's model. Signs weren't checked, and many of the measured values were read from abstracts or from others' tables. Another 8 measured centres have no finished calculation.", "known_error": "In tests in HSE06 on a few centres, the largest coupling of the atom with the most spin changed by up to 7% in a cell twice as large (5 centres, in SiC, AlN, Si₃N₄ and HfO₂), by up to 3% with a higher cutoff and finer grids (9 centres), and by under 1% when relaxed further (10). In the first two of those tests, weaker couplings changed by up to 11% and 6%. All of those were at the Γ point. For five more centres in smaller cells of InGaZnO₄, In₂O₃ and ZnO, three of them at a mean-value point, the higher cutoff and finer grids changed none by over 4%. In narrower gaps the spin reaches further, and the errors are larger: for Se⁺ in Si, in PBEsol, 512 sites on a mesh changed the nearest Si's coupling by about 20%, and a weaker one by over a factor of two. Each PAW file was tested on a few small radicals or free ions, against all-electron X2C in PySCF in the same functional, with the coupling's operator by our own code. Each isotope below has VASP's error in a for the worst test with s-like spin, and for the worst with pure p or d spin, whose a comes from polarisation alone, where there was such a test. Those errors are percentages of the all-electron HSE06 value, and a positive one lies on the side away from zero. With p or d spin, much of r²SCAN's and PBEsol's difference from HSE06 in a is this error in the core's treatment, so b and the atoms' spins compare the functionals more fairly. The field gradients weren't tested in that way. Quadrupole couplings of B, Zn, Ga, Ge and In may be somewhat off. Searching 61 defects again, with three times the random moves, found a lower state at 7 of their 183 stable charges (4%).", "definitions": "Couplings are for H = S·A·I, with the state's whole spin S, and include the sign of the isotope's magnetic moment. The isotropic part a is the contact term. The axial part b is half of the dipolar principal value of largest size, so an axial tensor has a + 2b along its axis and a − b across it. At g = 2, 28.0 MHz splits a line by 1 mT. Vzz is the electric field gradient's principal value of largest size, and η is |Vxx − Vyy|/|Vzz|. In the methods other than HSE06, b and Vzz are from the principal values whose axes lie nearest to HSE06's. An atom's spin is the net spin, in electrons, of all the space that is nearer to it than to any other atom, so a vacancy's is shared among its neighbours. The parts by angular momentum are those within its PAW sphere, which misses much of a diffuse orbital and can take in some of a neighbour's. Places are in Å from the defect's middle. They and the axes are in the Cartesian frame of the primitive cell below. A small v is a vacancy.", "notes": ["In the search this charge was never the lowest, at any Fermi level in the gap, so it would be seen only out of equilibrium, as after light or irradiation.", "A small a of Zr is rough, and wasn't used in finding the point group. The couplings were calculated with VASP's fine grid doubled. "], "structure_in_HSE06": {"in_words": "One La lies on a 7-fold site of Zr, with 7 O at 2.21 to 2.54 Å. One La lies on a 7-fold site of Zr, with 7 O at 2.25 to 2.44 Å. Those two atoms are 3.57 Å apart.", "atoms_as_element_x_y_z_spin": ["La -1.18 1.33 -0.14 0.00", "La 1.18 -1.33 0.14 0.00", "O -3.06 2.37 -0.66 0.00", "O 3.14 -0.30 0.57 0.00", "O -2.26 -0.54 0.54 0.00", "O 2.42 -3.12 -0.58 0.00", "O -0.24 2.85 1.32 0.00", "O 0.35 0.15 -1.55 0.05", "O 2.03 -2.16 2.24 0.00", "O 0.01 0.19 1.63 0.00", "O -0.48 -2.66 1.28 0.00", "O -0.01 -2.59 -1.58 0.00", "O 0.17 2.88 -1.49 0.00", "O -2.06 0.33 -2.30 0.83"]}, "spin_on_all_atoms_by_element": {"HSE06": {"La": 0.01, "O": 1.03, "Zr": -0.03}, "DD-PBE0": {"La": 0.01, "O": 1.03, "Zr": -0.03}, "r²SCAN": {"La": 0.01, "O": 1.03, "Zr": -0.04}, "PBEsol": {"La": 0.01, "O": 1.02, "Zr": -0.03}}, "isotopes": {"¹³⁹La": {"I": "7/2", "γ/2π_MHz/T": 6.061, "Q_barn": 0.2, "natural_abundance_percent": 99.91, "tests_on_radicals": {"with pure d spin": "none", "with s-like spin": {"all_electron_a_in_HSE06_MHz": 2920, "VASP's_error_percent": {"HSE06": -8, "r²SCAN": -11, "PBEsol": -17}}, "VASP's_error_in_b_in_HSE06_percent": -2}}, "¹⁷O": {"I": "5/2", "γ/2π_MHz/T": -5.774, "Q_barn": -0.0256, "natural_abundance_percent": 0.038, "tests_on_radicals": {"with s-like spin": {"all_electron_a_in_HSE06_MHz": -275, "VASP's_error_percent": {"HSE06": 3, "r²SCAN": 15, "PBEsol": 6}}, "with pure p spin": {"all_electron_a_in_HSE06_MHz": -58.8, "VASP's_error_percent": {"HSE06": 5, "r²SCAN": 69, "PBEsol": 19}}, "VASP's_error_in_b_in_HSE06_percent": 2}}, "⁹¹Zr": {"I": "5/2", "γ/2π_MHz/T": -3.975, "Q_barn": -0.176, "natural_abundance_percent": 11.22, "tests_on_radicals": {"with pure d spin": {"all_electron_a_in_HSE06_MHz": 241, "VASP's_error_percent": {"HSE06": 16, "r²SCAN": 58}}, "with s-like spin": {"all_electron_a_in_HSE06_MHz": -255, "VASP's_error_percent": {"HSE06": -12, "r²SCAN": -9, "PBEsol": -10}}, "VASP's_error_in_b_in_HSE06_percent": 0}}}, "about_the_shells": "No symmetry was imposed on the runs. The approximate point group has those of the crystal's operations that keep the nearby atoms within 0.07 Å (0.2 Å in a flexible network, if its bonds match), and the main spins and their couplings within 15%, in HSE06 or on a mesh if one was run. Spins and tensors are averaged over it, since the supercell and its k-point often have less symmetry than the defect. Where they split like nuclei by more than that, the group found is too low. A shell is the nuclei of one element that lie about as far from the defect's middle and whose principal values match within about 5% of the largest, by symmetry or by chance. Its values are their mean, and its place, neighbours and axis are those of one of them. Only the defect's own atoms, those with the most spin and the most strongly coupled are given, and none that lies nearly as close to the defect's image in the next cell. The values are for one frozen structure, whose spin can be gathered on fewer atoms than ESR finds. A real centre that hops or tunnels between like distortions shows their average, and one on another of the host's sites may differ.", "approximate_point_group": "C1", "shells": [{"nucleus": "¹³⁹La", "count": 1, "role": "the defect's own", "place_Å": "-1.18 1.33 -0.14", "from_the_nearest_atom_with_the_most_spin_Å": 2.54, "neighbours": "7 O at 2.21 to 2.54 Å", "spin_on_each_atom": {"HSE06": 0.004, "DD-PBE0": 0.004, "r²SCAN": 0.004, "PBEsol": 0.005}, "spin_in_its_sphere_in_HSE06": {"s": 0.001, "p": 0.005, "d": -0.003}, "isotropic_a_MHz": {"HSE06": 20.9, "DD-PBE0": 20.6, "r²SCAN": 31.8, "PBEsol": 15.4}, "axial_b_MHz": {"HSE06": 13.9, "DD-PBE0": 14.5, "r²SCAN": 17.7, "PBEsol": 17.1}, "principal_values_in_HSE06_MHz": [48.8, 7.24, 6.63], "axis_of_b_in_HSE06": "0.46 0.17 0.87"}, {"nucleus": "¹³⁹La", "count": 1, "role": "the defect's own", "place_Å": "1.18 -1.33 0.14", "from_the_nearest_atom_with_the_most_spin_Å": 4.38, "neighbours": "7 O at 2.25 to 2.44 Å", "spin_on_each_atom": {"HSE06": 0.002, "DD-PBE0": 0.002, "r²SCAN": 0.002, "PBEsol": 0.004}, "spin_in_its_sphere_in_HSE06": {"p": 0.001}, "isotropic_a_MHz": {"HSE06": 9.18, "DD-PBE0": 9.69, "r²SCAN": 12.8, "PBEsol": 7.24}, "axial_b_MHz": {"HSE06": 3.07, "DD-PBE0": 3.48, "r²SCAN": 4.75, "PBEsol": 6.52}, "principal_values_in_HSE06_MHz": [15.3, 6.16, 6.06], "axis_of_b_in_HSE06": "0.16 -0.69 0.71"}, {"nucleus": "¹⁷O", "count": 1, "role": "the one with the most spin in HSE06", "place_Å": "-2.06 0.33 -2.30", "neighbours": "2 Zr at 2.18 Å and 1 La at 2.54 Å", "spin_on_each_atom": {"HSE06": 0.831, "DD-PBE0": 0.808, "r²SCAN": 0.746, "PBEsol": 0.591}, "spin_in_its_sphere_in_HSE06": {"s": 0.012, "p": 0.667}, "isotropic_a_MHz": {"HSE06": -46.1, "DD-PBE0": -42.4, "r²SCAN": -89.3, "PBEsol": -23.5}, "core's_part_of_a_in_HSE06_MHz": 105, "axial_b_MHz": {"HSE06": -123, "DD-PBE0": -120, "r²SCAN": -112, "PBEsol": -86.8}, "principal_values_in_HSE06_MHz": [-292, 77.1, 76.9], "axis_of_b_in_HSE06": "0.70 0.71 0.11", "quadrupole_coupling_eQVzz/h_MHz": {"HSE06": -14.6, "DD-PBE0": -14.2, "r²SCAN": -13.0, "PBEsol": -9.55}, "η_in_HSE06": 0.28}, {"nucleus": "¹⁷O", "count": 1, "place_Å": "-2.36 -2.07 -3.15", "from_the_nearest_atom_with_the_most_spin_Å": 2.56, "neighbours": "3 Zr at 2.06 to 2.15 Å", "spin_on_each_atom": {"HSE06": 0.065, "DD-PBE0": 0.071, "r²SCAN": 0.081, "PBEsol": 0.097}, "spin_in_its_sphere_in_HSE06": {"s": 0.002, "p": 0.058}, "isotropic_a_MHz": {"HSE06": -14.1, "DD-PBE0": -13.6, "r²SCAN": -17.2, "PBEsol": -9.75}, "core's_part_of_a_in_HSE06_MHz": 9.42, "axial_b_MHz": {"HSE06": -11.3, "DD-PBE0": -12.2, "r²SCAN": -13.6, "PBEsol": -15.1}, "principal_values_in_HSE06_MHz": [-36.8, -2.83, -2.78], "axis_of_b_in_HSE06": "-0.12 0.88 0.45", "quadrupole_coupling_eQVzz/h_MHz": {"HSE06": 1.04, "DD-PBE0": 1.09, "r²SCAN": 1.18, "PBEsol": 1.27}, "η_in_HSE06": 0.96}, {"nucleus": "¹⁷O", "count": 1, "place_Å": "0.35 0.15 -1.55", "from_the_nearest_atom_with_the_most_spin_Å": 2.52, "neighbours": "2 Zr at 2.09 to 2.15 Å and 2 La at 2.39 to 2.40 Å", "spin_on_each_atom": {"HSE06": 0.048, "DD-PBE0": 0.052, "r²SCAN": 0.062, "PBEsol": 0.072}, "spin_in_its_sphere_in_HSE06": {"s": 0.001, "p": 0.044}, "isotropic_a_MHz": {"HSE06": -7.1, "DD-PBE0": -6.67, "r²SCAN": -10.0, "PBEsol": -5.05}, "core's_part_of_a_in_HSE06_MHz": 7.29, "axial_b_MHz": {"HSE06": -8.87, "DD-PBE0": -9.46, "r²SCAN": -10.9, "PBEsol": -11.6}, "principal_values_in_HSE06_MHz": [-24.8, 1.84, 1.69], "axis_of_b_in_HSE06": "0.79 -0.34 0.52", "quadrupole_coupling_eQVzz/h_MHz": {"HSE06": -1.19, "DD-PBE0": -1.22, "r²SCAN": -1.32, "PBEsol": -1.27}, "η_in_HSE06": 0.97}, {"nucleus": "¹⁷O", "count": 1, "place_Å": "-2.32 3.03 -3.16", "from_the_nearest_atom_with_the_most_spin_Å": 2.84, "neighbours": "3 Zr at 2.05 to 2.18 Å", "spin_on_each_atom": {"HSE06": 0.027, "DD-PBE0": 0.029, "r²SCAN": 0.035, "PBEsol": 0.046}, "spin_in_its_sphere_in_HSE06": {"s": 0.001, "p": 0.025}, "isotropic_a_MHz": {"HSE06": -5.89, "DD-PBE0": -5.71, "r²SCAN": -7.42, "PBEsol": -5.07}, "core's_part_of_a_in_HSE06_MHz": 4.02, "axial_b_MHz": {"HSE06": -4.93, "DD-PBE0": -5.28, "r²SCAN": -5.96, "PBEsol": -7.15}, "principal_values_in_HSE06_MHz": [-15.8, -1.04, -0.86], "axis_of_b_in_HSE06": "-0.40 0.90 -0.16", "quadrupole_coupling_eQVzz/h_MHz": {"HSE06": 1.25, "DD-PBE0": 1.22, "r²SCAN": 1.1, "PBEsol": 1.01}, "η_in_HSE06": 0.79}, {"nucleus": "⁹¹Zr", "count": 1, "place_Å": "-0.55 -1.09 -2.98", "from_the_nearest_atom_with_the_most_spin_Å": 2.18, "neighbours": "7 O at 2.07 to 2.20 Å", "spin_on_each_atom": {"HSE06": -0.016, "DD-PBE0": -0.016, "r²SCAN": -0.017, "PBEsol": -0.014}, "spin_in_its_sphere_in_HSE06": {"s": -0.003, "p": -0.001, "d": -0.012}, "isotropic_a_MHz": {"HSE06": 11.3, "DD-PBE0": 11.0, "r²SCAN": 10.9, "PBEsol": 9.17}, "axial_b_MHz": {"HSE06": -0.6, "DD-PBE0": -0.58, "r²SCAN": -0.57, "PBEsol": -0.41}, "principal_values_in_HSE06_MHz": [12.4, 11.5, 10.1], "axis_of_b_in_HSE06": "0.41 -0.15 0.90", "quadrupole_coupling_eQVzz/h_MHz": {"HSE06": -28.8, "DD-PBE0": -28.3, "r²SCAN": -26.5, "PBEsol": -24.8}, "η_in_HSE06": 0.92}, {"nucleus": "⁹¹Zr", "count": 1, "place_Å": "-3.74 1.70 -2.49", "from_the_nearest_atom_with_the_most_spin_Å": 2.18, "neighbours": "7 O at 2.05 to 2.27 Å", "spin_on_each_atom": {"HSE06": -0.013, "DD-PBE0": -0.013, "r²SCAN": -0.014, "PBEsol": -0.012}, "spin_in_its_sphere_in_HSE06": {"s": -0.002, "p": -0.001, "d": -0.011}, "isotropic_a_MHz": {"HSE06": 10.7, "DD-PBE0": 9.88, "r²SCAN": 9.96, "PBEsol": 7.85}, "axial_b_MHz": {"HSE06": 0.41, "DD-PBE0": 0.38, "r²SCAN": 0.41, "PBEsol": 0.47}, "principal_values_in_HSE06_MHz": [11.5, 10.5, 10.1], "axis_of_b_in_HSE06": "0.81 -0.52 -0.25", "quadrupole_coupling_eQVzz/h_MHz": {"HSE06": 27.8, "DD-PBE0": 27.4, "r²SCAN": 26.2, "PBEsol": 24.2}, "η_in_HSE06": 0.89}], "agreement_between_methods": {"about": "Each is against HSE06. The overlap is 1 − Σ|s − s′|/Σ(|s| + |s′|) over all atoms, and is 1 where their spins are the same. The counts and the mean are over the shells above that have a principal value of 5 MHz or more in HSE06, and the mean is of the changes' sizes, in the principal value whose axis lies nearest to that of HSE06's largest. DD-PBE0 has nearly HSE06's share of exact exchange in this host, so their agreement is little test.", "DD-PBE0": {"overlap_of_the_atoms'_spins": 0.98, "shells_with_the_same_sign_of_a": "8 of 8", "same_strongest_shell": true, "mean_change_in_the_largest_principal_value_percent": 4}, "r²SCAN": {"overlap_of_the_atoms'_spins": 0.92, "shells_with_the_same_sign_of_a": "8 of 8", "same_strongest_shell": true, "mean_change_in_the_largest_principal_value_percent": 21}, "PBEsol": {"overlap_of_the_atoms'_spins": 0.77, "shells_with_the_same_sign_of_a": "8 of 8", "same_strongest_shell": true, "mean_change_in_the_largest_principal_value_percent": 20}}, "host_crystal": {"space_group": "P2_1/c", "primitive_cell_Å": ["5.1534 0.0000 -0.0098", "0.0000 5.2249 0.0000", "-0.8617 0.0000 5.2606"], "supercell_matrix": [[-1, -2, -1], [1, -2, 1], [-2, 1, 1]], "nearest_image_Å": 12.5}, "run_times": ["a rough start in PBEsol or PBEsol+U, an HSE06 relaxation, and the couplings in HSE06 and then in the three other methods, in VASP (144 atoms): 18,851 s on 16 vCPUs (AMD EPYC)."]}